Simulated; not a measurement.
{"formula": "Sr6Rh2Pd", "space_group": "P-31m", "property": "electric field gradients and quadrupole couplings", "method": {"name": "r²SCAN", "program": "our DFT code", "known_error": "In our tests on 74 crystals, 83 quadrupole couplings of various elements lay typically 10% from the measured ones, and within 25% four times in five, though small ones can be far off."}, "notes": ["The gradients are for atoms at rest. Vzz is the tensor's principal value of largest size. A coupling is the size of eQVzz/h, for the isotope's tabulated quadrupole moment Q (Stone, IAEA, INDC(NDS)-0833, 2021).", "The gradient at Pd is what is left of large parts that cancel. In our repeats of gradients over 0.3 × 10²¹ V/m² that passed our other checks, our DFT code's and VASP's sizes differed by over a quarter at 3 of 36 sites of Pd and 12 of 55 of Pt."], "caution": "Some of these results are doubtful; see the notes after them.", "structure": {"cell": {"a": 7.366, "c": 7.027}, "sites": [["Sr", "6k", 0.3392, 0, 0.2374], ["Rh", "2c", "1/3", "2/3", 0], ["Pd", "1b", 0, 0, 0.5]], "relaxed_in": "r²SCAN", "starting_structure": "a calculated one from the Alexandria database"}, "values": {"sites": {"Sr": {"Vzz_1e21_V_per_m2": 5.08, "asymmetry": 0.75, "isotope": "87Sr", "quadrupole_coupling_size_MHz": 37.5, "highest_NQR_line_MHz": 5.95}, "Rh": {"Vzz_1e21_V_per_m2": -0.41, "asymmetry": 0.0}, "Pd": {"Vzz_1e21_V_per_m2": 0.08, "asymmetry": 0.0, "Vzz_axis": "along c", "isotope": "105Pd", "quadrupole_coupling_size_MHz": 1.25, "highest_NQR_line_MHz": 0.376}}}, "ground_state": {"method": "r²SCAN", "program": "our DFT code", "energy_above_hull_meV_per_atom": 56, "magnetic_order": "none"}, "notes_on_the_results": {"notes": ["At Pd, a coarser mesh of k-points changes the gradient by 20%.", "By Löwdin's projections, Pd's d orbitals hold 9.51 electrons, and dxy + dx²−y² − (dxz + dyz)/2 − dz² is +0.01, with z along the axis of Vzz. These counts move charge from anions to cations, so they compare only between sites with like neighbours, and to about 0.03 electron. A positive imbalance makes Vzz more positive, but uneven p orbitals, which aren't counted, often outweigh it.", "At Sr and Rh, a coarser mesh of k-points may change the gradient by up to a quarter, or by 0.04 × 10²¹ V/m² where it is small."]}, "run_times": {"this_property": ["Our DFT code, r²SCAN single point with electric field gradients, 2 runs (9 atoms): 13 s (9×9×9 k-mesh) and 21 s (1,452 k-points) on 16 vCPUs (AMD EPYC).", "Our DFT code, r²SCAN single point (9 atoms, 7×7×7 k-mesh): 26 s on 4 vCPUs (AMD EPYC).", "Together these used 11 vCPU-minutes."]}}